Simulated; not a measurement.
{"film": "Mo", "face": "Mo(110)", "precursor": "Mo(N(CH3)2)4", "co_reactants": ["Zn(C2H5)2"], "about": "A calculated cycle of thermal atomic layer deposition (ALD), in growth on one face of the film itself, so it says nothing of nucleation on another material. Its values are calculated, and use a measurement only where they say so. The precursor and the process may never have been tried, and volatility wasn't calculated. * marks an adsorbed species, (g) a gas and (s) a solid. Formulas show which atoms are joined, and no multiple bonds.", "caveat": "In rev-vdW-DF2's tests of this slab with Cl, CO and an adatom, a finer k-mesh than the energies' moved an energy of adsorption by up to 0.03 eV (1.5%), a wider cell (where the site was the same) by 0.02 eV (0.8%), and more held layers by 0.02 eV (0.9%), where the percentages are of those energies' mean size.", "series": ["Thermal ALD on Mo(110) with Zn(C2H5)2, in which the metal's precursor changes", "Thermal ALD on Mo(110) from Mo(N(CH3)2)4, in which the co-reactant changes", "Thermal ALD from Mo(N(CH3)2)4 and Zn(C2H5)2, in which the film or its face changes"], "conditions": "Mo(N(CH3)2)4 at 10 Pa for 2 s, then Zn(C2H5)2 at 100 Pa for 10 s, each followed by 5 s in vacuum.", "method": {"slab": "The slab was cut from the crystal at rev-vdW-DF2's lattice (a = 3.149 Å), and is 6.7 Å thick, with its lowest 50% of atoms held.", "dft": "Plane-wave PAW DFT in our DFT code. Each adsorbed fragment and each step was calculated alone on a slab about 11 to 14 Å wide. Learned potentials proposed poses and paths, and rev-vdW-DF2 gave the structures and the adsorbates' harmonic vibrations. r²SCAN+rVV10, optB88-vdW and RPBE are single points on those. optB88-vdW is close kin to rev-vdW-DF2, so their agreement shows little. RPBE has no dispersion, and can leave a molecule unbound on those structures, which acts as a false barrier to its landing, so its kinetics means little for bulky precursors.", "network": "The steps were listed by rule: the loss of each ligand, the scissions of small fragments, chosen transfers of H and of ligands, and the ways to volatile products. A step outside that list may be faster. A metal complex or silane that any of our cycles doses is taken only in the pose in which it lands, even where a step makes it on the face. Some have a form that is lower by 0.2 to about 2 eV, so such a step can be far too slow. A larger ligand breaks down only by the one or two routes that a rough search with the learned potential PET-MAD found easiest, and takes H in one order. That choice matters: for one Ru precursor, adding other cycles' carbon fragments cut the growth 7 to 600 times, and the precursor's own deposition thousands of times. The co-reactant by itself runs on all this cycle's steps, which depend on the precursor's ligands, so its own deposit, and whether growth counts as self-limited, can differ greatly between cycles on one face.", "rates": "Harmonic transition-state theory, on the adsorbates' own modes less a saddle's lowest, with those under 50 cm⁻¹ raised to that, and ideal gases with their full entropy. There's no tunnelling, and equivalent paths count once. Diffusion and a molecule's landing in its adsorbed state are assumed to have no barrier. An atom joins or leaves a solid, with no barrier, as a bare adatom. On a flat face a lone one usually lies well above the solid, so the last ligand may leave more easily at a real step or island. A metal atom can also do so with one of the face's O, as at a kink, and in a further run with one halogen. Either can give etching, which may or may not be real. Where DFT's layers of a compound film's own elements, or of Al or Zn, gather into islands, atoms also pass straight between those and the solids, which can speed etching as well as growth, though a step's values are a lone adatom's. Other atoms first have to leave theirs.", "simulation": "Our own mean-field rate equations, with 15 sites a nm² and nothing fitted to measurements, ran from the clean face for up to 100 cycles. Residues can go on building up for thousands, so even a growth that isn't marked as still changing may later fall, or stop. By-products never return, one with a metal, Si or B but no C or H leaves no faster than its vapour pressure in that functional allows (where it isn't also a reactant, and the calculated solids and 100 Pa of O2 can make it up; RPBE's is often many powers of ten above the others', and can give false etching), and the face keeps its structure. In a cycle, residues stay on top and block the face, and a solid that their chemical potentials favour is only noted. The precursor was also run by itself, on the steps that all its cycles on this face share, and once more with its metal's carbides, nitrides, oxides and phosphides free to grow and one atomic layer of the film within reach. Any carbon of its own can also become graphite, with no barrier, in a third such run, and in no other. In those three its own O, and its N except on a nitride, are crowded as its other fragments are. No other solid has a surface of its own, so the model can miss the growth of an oxide that ends a real window. The cycles ended sooner only where they repeated exactly, or were very slow to integrate. Any others are marked as still changing if their deposit varied by over 5% plus 0.005 atoms a nm² in the last 30, unless they swing. A swing's mean can depend on the time steps. Bare foreign adatoms that are under 1e-20 a site name no solid, unless the face also holds islands of them, or bare carbon chains.", "crowding": "A fragment's binding weakens as in DFT's layers of it, or of one with the same two or more atoms other than H, and steeply beyond the densest, which a small cell can make too sharp for a large ligand. Any other, and NH3, is raised by the layer's spreading pressure times its van der Waals footprint, and if it's volatile by at most its binding. Any attraction in DFT's layers is left out, unless single atoms gather into islands. A gas with a calculated vapour pressure counts as volatile above 1e-4 Pa, a sharp switch that can itself start or stop the growth. Only this cycle's own layers lend their curves, so another cycle on this face may crowd the same fragment differently. A molecule that may lie on top of the layer takes almost no room, so one that evaporates slowly can pile up past a layer. A metal complex's saddle is raised as its reactants are, and any other by the mean of its two sides. There are no hydrogen bonds between unlike species, so NH3 and H2O are hindered too much. In 5678 of our rev-vdW-DF2 calculations of a fragment or a saddle in a layer of another, made after this rule was chosen, the mean rise was 0.52 eV, and 0.80 eV by this rule, whose mean error was 0.50 eV (77% of the rises' mean size). 40% of those layers were of O, CO, Cl or F, and 75% on pure metals. A full layer can jam, since a step's products need their whole size in it, which can give a false lack of growth. Growth can be very sensitive to those sizes: making one residue 7% smaller cut one cycle's a hundredfold, and giving fragments that differ only in H their own sizes, in place of one, moved some onsets by over 200 K, in several functionals alike. The model also assumes that H crowds only H, that bare metal atoms crowd only each other, that a co-reactant's own O, N, halogen, Si, B, Al or Zn species crowd only each other (but for O beside a halide or oxide precursor), and that all the rest crowd each other. In DFT's layers those groups do crowd each other. The assumption stands in for a real layer's defects and for reactions on top of it, so the groups' amounts can add up to more than a real face holds. One further run has a single group. Where a layer was calculated in two cells, and its lone fragment binds more strongly in the wider one than in the narrower, that gain is left out, as is any smaller repulsion."}, "checks_against_measurements": ["This model missed our pass mark against published processes (70% of each outcome right, and temperatures within 50 K, better than guessing their median and 75% in order). So did an earlier version, whose cases guided its changes. It ran at its own doses, on flat faces, and is fitted to no case, but wasn't built blind to any. Growth counted, self-limited or not, at any temperature that the paper tried, unless one foreign solid stayed favoured. The figures are rev-vdW-DF2's. Its new cases are too few for a pass. Of 6 processes that grew the metal, it grew it in 3, but all of those are just old cases with one more dose. In 6 that grew an oxide or a nitride, it grew no metal, but nothing else either. For 7 precursors, its temperatures of decomposition were a mean 219 K from the published ones (42% of the absolute temperature; +162 K with its sign), or 120 K (23%; +40 K) if their carbon can become graphite, against 85 K for guessing their median. Many of the published ones are only upper bounds, and one is disputed. On the old cases, which are no test of the changes, it grew the metal in 19 of the 24 that did (RPBE in 4, and rev-vdW-DF2 in 2 if every adsorbate crowds every other), and wrongly in 3 of the 11 that didn't. It was off by 78 K (16%; +58 K) in 18 lowest reported temperatures of growth, against 47 K for guessing, and by 267 K (50%; +255 K) in 8 of decomposition, or 126 K (24%; +37 K) with graphite, against 86 K. Temperatures outside 50 to 650 °C count as those ends, and without graphite 9 of the 15 precursors didn't decompose below 650 °C. Most of the processes that grew the metal burn the ligands of Ru, Rh or Ir, and none confirms the model's growth from a chloride, or of a silicide or an aluminide.", "Against the tabulated enthalpies of 26 whole reactions of 12 precursors (halides, carbonyls and RuO₄), for each molecule of precursor, the mean absolute error was 1.57 eV (47% of the mean size) in rev-vdW-DF2, 1.59 (47%) in r²SCAN+rVV10, 1.94 (57%) in optB88-vdW and 1.76 (52%) in RPBE. Every one was too far uphill in every method, so the methods' spread doesn't show this error. VASP repeated three of them in all but RPBE, and was a further 0.05 to 0.36 eV uphill (2% to 13% of the error). In rev-vdW-DF2, 93 differences between them of over 0.3 eV (5.1 on average) were 15% off, and 95% had the right sign. So rev-vdW-DF2 missed our pass mark (0.5 eV and 15%). For 3 that burn two precursors' ligands, the mean absolute error was 5.53 eV (8.9% of the mean size) in rev-vdW-DF2, 4.46 (7.1%) in r²SCAN+rVV10, 5.67 (9.1%) in optB88-vdW and 4.88 (7.8%) in RPBE. So rev-vdW-DF2 missed our pass mark (the same).", "Against 15 barriers of small molecules on Ru, Rh, Ir and NiAl, derived from measurements (three are those of functionals that match molecular beams, one of them RPBE), the mean absolute error was 0.41 eV (46% of the mean size) in rev-vdW-DF2, 0.50 (55%) in r²SCAN+rVV10, 0.35 (39%) in optB88-vdW and 0.16 (18%) in RPBE. On average rev-vdW-DF2 put the 7 from the gas 0.56 eV (77%) too low, the 5 splittings on the surface 0.29 eV (31%) too low and the 3 recombinations 0.28 eV (22%) too high. In rev-vdW-DF2, 29 differences between them of over 0.2 eV (0.87 on average) were 58% off, and 86% had the right sign. So rev-vdW-DF2 missed our pass mark (0.2 eV and 25%, with differences under 50% off and 85% right in sign). RPBE met it. Trends between faces are barely tested. No measured case had a halogen, a precursor or a large ligand, or was on Mo or a silicide.", "Against 9 binding energies of H, O and small molecules on Ru, Rh and Ir, derived from measurements, the mean absolute error was 0.33 eV (29% of the mean size) in rev-vdW-DF2, 0.49 (43%) in r²SCAN+rVV10, 0.33 (29%) in optB88-vdW and 0.29 (25%) in RPBE. In rev-vdW-DF2, all of them were too strong. RPBE's error is mostly that of NH₃ and two alkanes, which it binds too weakly or not at all. In rev-vdW-DF2, 7 differences between them of over 0.2 eV (0.61 on average) were 25% off, and 100% had the right sign. So rev-vdW-DF2 missed our pass mark (0.2 eV and 25%, with differences under 50% off and 85% right in sign). Trends between faces are barely tested. No measured case had a halogen, a precursor or a large ligand, or was on Mo or a compound."], "this_network": {"fragments": 51, "steps": {"with a saddle": 78, "with an estimated top": 5}, "layers": 14}, "how_steps_are_given": "Each functional's list is the reaction energy and the barrier (electronic, in eV), and log10 of the rate constant per second at 200, 300 and 400 °C. All are for the bare face, and count from reactants that lie apart, so crowding changes them. A rate is the constant times each reactant's coverage, and a landing's is for one site at its dose's pressure. The bonds and the prefactor are rev-vdW-DF2's, and the prefactor goes with the electronic barrier at 300 °C. The lists of fastest steps rank only scissions, chosen transfers and desorption, and not additions or most other reverse steps, which may be faster.", "cycle": {"simulation": "rev-vdW-DF2's at 400 °C", "outcome": "no growth of Mo, with solid C favoured", "route": "A closed route for one unit of film, which doesn't run at any useful rate. It's pieced together from the commonest steps in any of that simulation's cycles, with a preference for taking up a co-reactant and for ordinary by-products.", "net": {"reaction": "Mo(N(CH3)2)4(g) + 3 Zn(C2H5)2(g) → Mo(s) + 3 Zn(g) + HN(CH3)2(g) + 15/2 C2H4(g) + 3 HCN(g) + 7 H2(g)", "electronic energy, and free energy at 200, 300 and 400 °C with each gas at 1 bar, in eV": {"rev-vdW-DF2": [12.05, -1.07, -3.39, -5.7], "r²SCAN+rVV10": [14.62, 1.5, -0.82, -3.14], "optB88-vdW": [11.74, -1.37, -3.69, -6.01], "RPBE": [9.93, -3.19, -5.51, -7.83]}, "agreement": "The functionals agree on the sign at 300 °C, where they differ by up to 4.69 eV, or 140% of its mean size.", "by_other_methods": {"about": "Enthalpy at 298 K, partly from measurement. The gases and the solid's free atoms are in each method, in Gaussians, with rev-vdW-DF2's vibrations. The atoms condense by their elements' measured enthalpies of sublimation (CRC Handbook, 2000), and a compound forms from its elements in rev-vdW-DF2. It has no spin–orbit coupling, whose lowering of a heavy atom would put deposition further downhill. No rate or simulation uses it. Against the tabulated enthalpies of 12 reductions of gaseous halides and oxides by H₂, the mean absolute error was 0.46 eV (20% of the mean size) in ωB97M-V, 0.55 (23%) in ωB97M(2) and 0.35 (15%) in CCSD(T). So ωB97M-V missed our pass mark (0.5 eV and 15%). On the 26 reactions by which the slabs' methods were checked, the mean absolute error was 0.72 eV (21% of the mean size) in ωB97M-V, 0.85 (25%) in ωB97M(2) and 0.32 (9.4%) in CCSD(T). On the 3 that burn ligands, the mean absolute error was 1.68 eV (2.7% of the mean size) in ωB97M-V, 1.68 (2.7%) in ωB97M(2) and 0.32 (2.1%) in CCSD(T) (on the 1 that gave a value). No scored case had Rh or Ir.", "enthalpy_at_25_°C_eV": {"CCSD(T)": 9.81, "ωB97M-V": 9.68, "ωB97M(2)": 10.18}}}, "doses": [{"dose": "Mo(N(CH3)2)4", "sum": "Mo(N(CH3)2)4(g) → Mo(s) + HN(CH3)2(g) + 3 HCN(g) + 7 H2(g) + 3/2 C2*", "steps": [{"step": "Mo(N(CH3)2)4(g) → Mo(N(CH3)2)4*", "rev-vdW-DF2": [-4.01, 0.0, 3.7, 3.6, 3.6], "r²SCAN+rVV10": [-4.4, 0.0, 3.7, 3.6, 3.6], "optB88-vdW": [-3.98, 0.0, 3.7, 3.6, 3.6], "RPBE": [-0.48, 0.0, -0.5, -1.3, -1.8]}, {"step": "Mo(N(CH3)2)4* → Mo(N(CH3)2)3* + N(CH3)2*", "rev-vdW-DF2": [-1.55, 0.05, 12.4, 12.5, 12.6], "r²SCAN+rVV10": [-1.57, 0.05, 12.4, 12.5, 12.5], "optB88-vdW": [-1.57, 0.04, 12.5, 12.6, 12.6], "RPBE": [-2.1, 0.0, 13.0, 13.1, 13.1], "bonds_at_the_saddle": "Mo–N 2.77 Å", "log10_prefactor": 12.9}, {"step": "Mo(N(CH3)2)3* → Mo(N(CH3)2)2* + N(CH3)2*", "rev-vdW-DF2": [-0.82, 0.54, 7.4, 8.4, 9.0], "r²SCAN+rVV10": [-0.87, 0.54, 7.3, 8.3, 9.0], "optB88-vdW": [-0.78, 0.54, 7.3, 8.3, 9.0], "RPBE": [-0.64, 0.5, 7.8, 8.7, 9.3], "bonds_at_the_saddle": "Mo–N 2.90 Å", "log10_prefactor": 13.1}, {"step": "Mo(N(CH3)2)2* → Mo(CH3NCH2)(N(CH3)2)* + H*", "rev-vdW-DF2": [-0.77, 0.82, 5.5, 6.7, 7.5], "r²SCAN+rVV10": [-0.88, 0.84, 5.3, 6.5, 7.4], "optB88-vdW": [-0.64, 0.95, 4.1, 5.6, 6.6], "RPBE": [-0.55, 1.03, 3.3, 4.9, 6.0], "bonds_at_the_saddle": "C–H 1.37 Å", "log10_prefactor": 13.9}, {"step": "Mo(CH3NCH2)(N(CH3)2)* → Mo(N(CH3)2)* + CH3NCH2*", "rev-vdW-DF2": [0.54, 0.98, 2.6, 4.5, 5.8], "r²SCAN+rVV10": [0.56, 1.04, 2.1, 4.0, 5.3], "optB88-vdW": [0.53, 0.95, 2.9, 4.7, 6.0], "RPBE": [0.47, 0.94, 3.2, 4.9, 6.1], "bonds_at_the_saddle": "Mo–N 2.92 Å", "log10_prefactor": 13.1}, {"step": "N(CH3)2* → CH3NCH2* + H*", "times": "2", "rev-vdW-DF2": [-0.8, 0.67, 7.1, 8.1, 8.8], "r²SCAN+rVV10": [-0.91, 0.65, 7.3, 8.3, 8.9], "optB88-vdW": [-0.7, 0.78, 5.9, 7.1, 8.0], "RPBE": [-0.68, 0.76, 6.1, 7.3, 8.1], "bonds_at_the_saddle": "C–H 1.40 Å", "log10_prefactor": 14.0}, {"step": "CH3NCH2* → CH3NCH* + H*", "times": "3", "rev-vdW-DF2": [-0.65, 0.35, 10.7, 11.2, 11.5], "r²SCAN+rVV10": [-0.75, 0.35, 10.7, 11.2, 11.5], "optB88-vdW": [-0.62, 0.38, 10.4, 10.9, 11.3], "RPBE": [-0.59, 0.38, 10.4, 10.9, 11.3], "bonds_at_the_saddle": "C–H 1.55 Å", "log10_prefactor": 14.3}, {"step": "CH3NCH* → CH3N* + CH*", "times": "3", "rev-vdW-DF2": [-1.0, 0.79, 5.2, 6.6, 7.6], "r²SCAN+rVV10": [-1.09, 0.85, 4.6, 6.1, 7.2], "optB88-vdW": [-1.04, 0.75, 5.6, 7.0, 7.9], "RPBE": [-1.05, 0.79, 5.2, 6.6, 7.6], "bonds_at_the_saddle": "C–N 1.96 Å", "log10_prefactor": 13.5}, {"step": "CH3N* → CH2N* + H*", "times": "3", "rev-vdW-DF2": [-0.17, 0.48, 8.4, 9.0, 9.5], "r²SCAN+rVV10": [-0.22, 0.47, 8.4, 9.0, 9.5], "optB88-vdW": [-0.12, 0.54, 7.6, 8.4, 9.0], "RPBE": [-0.05, 0.58, 7.2, 8.1, 8.7], "bonds_at_the_saddle": "C–H 1.56 Å", "log10_prefactor": 13.2}, {"step": "CH2N* → HCN* + H*", "times": "3", "rev-vdW-DF2": [-0.71, 0.38, 10.4, 10.9, 11.2], "r²SCAN+rVV10": [-0.86, 0.31, 11.2, 11.5, 11.8], "optB88-vdW": [-0.62, 0.48, 9.3, 10.0, 10.5], "RPBE": [-0.59, 0.49, 9.3, 9.9, 10.4], "bonds_at_the_saddle": "C–H 1.35 Å", "log10_prefactor": 14.2}, {"step": "HCN* → HCN(g)", "times": "3", "rev-vdW-DF2": [3.36, 3.36, -18.3, -12.1, -7.8], "r²SCAN+rVV10": [3.65, 3.65, -21.4, -14.7, -10.0], "optB88-vdW": [3.23, 3.23, -16.9, -11.0, -6.8], "RPBE": [2.58, 2.58, -9.9, -5.2, -1.9], "log10_prefactor": 17.4}, {"step": "CH* → C* + H*", "times": "3", "rev-vdW-DF2": [-0.01, 1.11, 2.3, 4.2, 5.5], "r²SCAN+rVV10": [-0.03, 1.18, 1.5, 3.5, 4.9], "optB88-vdW": [0.04, 1.17, 1.6, 3.6, 5.0], "RPBE": [0.16, 1.24, 0.9, 3.0, 4.5], "bonds_at_the_saddle": "C–H 1.53 Å", "log10_prefactor": 13.9}, {"step": "Mo(N(CH3)2)* + H* → Mo* + HN(CH3)2*", "note": "Its top is the highest of several saddles.", "rev-vdW-DF2": [0.62, 1.25, 0.4, 2.7, 4.4], "r²SCAN+rVV10": [0.67, 1.32, -0.4, 2.1, 3.8], "optB88-vdW": [0.6, 1.29, 0.0, 2.4, 4.1], "RPBE": [0.41, 1.19, 1.0, 3.2, 4.8], "bonds_at_the_saddle": "Mo–N 2.22 Å, N–H 1.40 Å", "log10_prefactor": 13.7}, {"step": "HN(CH3)2* → HN(CH3)2(g)", "rev-vdW-DF2": [1.31, 1.31, 3.7, 6.0, 7.5], "r²SCAN+rVV10": [1.44, 1.44, 2.3, 4.8, 6.5], "optB88-vdW": [1.35, 1.35, 3.3, 5.6, 7.2], "RPBE": [0.48, 0.48, 12.6, 13.1, 13.1], "log10_prefactor": 17.5}, {"step": "2 C* → C2*", "times": "3/2", "rev-vdW-DF2": [-0.13, 1.65, -4.3, -1.3, 0.9], "r²SCAN+rVV10": [-0.1, 1.72, -5.0, -1.9, 0.4], "optB88-vdW": [-0.21, 1.57, -3.5, -0.6, 1.4], "RPBE": [-0.35, 1.39, -1.5, 1.1, 2.8], "bonds_at_the_saddle": "C–C 2.06 Å", "log10_prefactor": 13.2}, {"step": "2 H* → H2*, with no saddle by assumption", "times": "7", "note": "Many starts of H2* fell apart as they relaxed on the learned potential PET-MAD, so the simulation lets it split and rejoin with no saddle, beside any path that has one. DFT didn't test that.", "reaction_energy_eV": {"rev-vdW-DF2": 1.01, "r²SCAN+rVV10": 1.13, "optB88-vdW": 0.99, "RPBE": 0.95}}, {"step": "H2* → H2(g)", "times": "7", "rev-vdW-DF2": [0.4, 0.4, 10.5, 11.1, 11.6], "r²SCAN+rVV10": [0.49, 0.49, 9.5, 10.3, 10.9], "optB88-vdW": [0.35, 0.35, 11.0, 11.6, 11.9], "RPBE": [0.21, 0.21, 12.6, 12.8, 13.0], "log10_prefactor": 14.7}, {"step": "Mo* → Mo(s)", "reaction_energy_eV": {"rev-vdW-DF2": -1.12, "r²SCAN+rVV10": -1.18, "optB88-vdW": -1.03, "RPBE": -0.99}}]}, {"dose": "Zn(C2H5)2", "sum": "3 Zn(C2H5)2(g) + 3/2 C2* → 3 Zn(g) + 15/2 C2H4(g)", "steps": [{"step": "Zn(C2H5)2(g) → Zn(C2H5)2*", "times": "3", "rev-vdW-DF2": [-1.69, 0.0, 4.9, 4.8, 4.8], "r²SCAN+rVV10": [-2.01, 0.0, 4.9, 4.8, 4.8], "optB88-vdW": [-1.71, 0.0, 4.9, 4.8, 4.8], "RPBE": [-0.44, 0.0, 4.9, 4.8, 4.5]}, {"step": "Zn(C2H5)2* → Zn(C2H5)* + C2H5*", "times": "3", "rev-vdW-DF2": [-0.85, 0.04, 12.4, 12.4, 12.4], "r²SCAN+rVV10": [-0.85, 0.09, 11.8, 12.0, 12.1], "optB88-vdW": [-0.76, 0.01, 12.6, 12.6, 12.6], "RPBE": [-0.85, 0.0, 13.0, 13.1, 13.1], "bonds_at_the_saddle": "Zn–C 2.63 Å", "log10_prefactor": 12.7}, {"step": "Zn(C2H5)* → Zn* + C2H5*", "times": "3", "rev-vdW-DF2": [-0.79, 0.2, 10.1, 10.4, 10.6], "r²SCAN+rVV10": [-0.82, 0.13, 10.8, 11.0, 11.1], "optB88-vdW": [-0.66, 0.25, 9.6, 9.9, 10.2], "RPBE": [-0.22, 0.66, 5.2, 6.3, 7.1], "bonds_at_the_saddle": "Zn–C 2.28 Å", "log10_prefactor": 12.1}, {"step": "C2H5* → C2H4* + H*", "times": "6", "rev-vdW-DF2": [-0.55, 0.3, 10.9, 11.3, 11.5], "r²SCAN+rVV10": [-0.61, 0.33, 10.5, 11.0, 11.3], "optB88-vdW": [-0.51, 0.34, 10.5, 10.9, 11.3], "RPBE": [-0.42, 0.35, 10.3, 10.8, 11.1], "bonds_at_the_saddle": "C–H 1.54 Å", "log10_prefactor": 13.9}, {"step": "C2* + H* → CHC*", "times": "3/2", "rev-vdW-DF2": [0.15, 1.15, 1.3, 3.4, 4.9], "r²SCAN+rVV10": [0.21, 1.24, 0.4, 2.6, 4.2], "optB88-vdW": [0.14, 1.19, 0.9, 3.0, 4.6], "RPBE": [0.1, 1.15, 1.3, 3.4, 4.9], "bonds_at_the_saddle": "C–H 1.39 Å", "log10_prefactor": 13.5}, {"step": "CHC* + H* → C2H2*", "times": "3/2", "rev-vdW-DF2": [0.03, 1.1, 2.0, 4.1, 5.5], "r²SCAN+rVV10": [0.08, 1.2, 1.0, 3.2, 4.8], "optB88-vdW": [0.01, 1.11, 1.9, 4.0, 5.4], "RPBE": [-0.01, 1.1, 2.0, 4.1, 5.5], "bonds_at_the_saddle": "C–H 1.69 Å", "log10_prefactor": 13.8}, {"step": "C2H2* + H* → CH2CH*", "times": "3/2", "rev-vdW-DF2": [1.13, 1.17, -0.2, 2.1, 3.7], "r²SCAN+rVV10": [1.24, 1.27, -1.2, 1.3, 3.0], "optB88-vdW": [1.1, 1.16, -0.1, 2.2, 3.8], "RPBE": [1.1, 1.15, 0.1, 2.3, 3.9], "bonds_at_the_saddle": "C–H 1.18 Å", "log10_prefactor": 12.4}, {"step": "CH2CH* + H* → C2H4*", "times": "3/2", "rev-vdW-DF2": [0.47, 0.91, 3.4, 5.1, 6.3], "r²SCAN+rVV10": [0.52, 0.99, 2.6, 4.4, 5.8], "optB88-vdW": [0.44, 0.92, 3.3, 5.1, 6.3], "RPBE": [0.41, 0.89, 3.6, 5.3, 6.5], "bonds_at_the_saddle": "C–H 1.61 Å", "log10_prefactor": 13.1}, {"step": "C2H4* → C2H4(g)", "times": "15/2", "rev-vdW-DF2": [1.79, 1.79, -2.3, 1.1, 3.4], "r²SCAN+rVV10": [2.04, 2.04, -4.9, -1.0, 1.6], "optB88-vdW": [1.66, 1.66, -0.9, 2.2, 4.4], "RPBE": [0.95, 0.95, 6.7, 8.5, 9.7], "log10_prefactor": 16.9}, {"step": "Zn* → Zn(g)", "times": "3", "rev-vdW-DF2": [1.49, 1.49, -1.7, 1.0, 2.9], "r²SCAN+rVV10": [1.9, 1.9, -6.1, -2.6, -0.2], "optB88-vdW": [1.45, 1.45, -1.3, 1.3, 3.1], "RPBE": [1.11, 1.11, 2.3, 4.3, 5.7], "log10_prefactor": 14.1}]}]}, "competing_reactions": {"fastest_steps_of_each_reactant_and_ligand": {"Mo(N(CH3)2)4*": [{"step": "Mo(N(CH3)2)4* → Mo(N(CH3)2)3* + N(CH3)2*", "values": "as above"}, {"step": "Mo(N(CH3)2)4* → Mo(CH3NCH2)(N(CH3)2)3* + H*", "rev-vdW-DF2": [-1.2, 0.39, 10.0, 10.6, 10.9], "r²SCAN+rVV10": [-1.3, 0.44, 9.6, 10.2, 10.6], "optB88-vdW": [-1.07, 0.45, 9.4, 10.0, 10.5], "RPBE": [-1.12, 0.21, 11.9, 12.1, 12.3], "bonds_at_the_saddle": "C–H 1.51 Å", "log10_prefactor": 14.0}, {"step": "Mo(N(CH3)2)4* + H* → Mo(N(CH3)2)3* + HN(CH3)2*", "rev-vdW-DF2": [-0.8, 1.39, -1.6, 1.0, 2.8], "r²SCAN+rVV10": [-0.75, 1.47, -2.4, 0.3, 2.2], "optB88-vdW": [-0.86, 1.42, -2.0, 0.6, 2.5], "RPBE": [-1.62, 1.33, -1.0, 1.5, 3.2], "bonds_at_the_saddle": "Mo–N 2.28 Å, N–H 1.35 Å", "log10_prefactor": 13.2}, {"step": "Mo(N(CH3)2)4* → Mo(N(CH3)2)4(g)", "rev-vdW-DF2": [4.01, 4.01, -20.4, -13.1, -7.9], "r²SCAN+rVV10": [4.4, 4.4, -24.6, -16.5, -10.9], "optB88-vdW": [3.98, 3.98, -20.1, -12.8, -7.7], "RPBE": [0.48, 0.48, 13.0, 13.1, 13.1], "log10_prefactor": 22.2}], "Zn(C2H5)2*": [{"step": "Zn(C2H5)2* → Zn(C2H5)* + C2H5*", "values": "as above"}, {"step": "Zn(C2H5)2* → Zn(C2H5)2(g)", "rev-vdW-DF2": [1.69, 1.69, -1.0, 2.0, 4.2], "r²SCAN+rVV10": [2.01, 2.01, -4.5, -0.8, 1.7], "optB88-vdW": [1.71, 1.71, -1.2, 1.9, 4.0], "RPBE": [0.44, 0.44, 12.2, 13.0, 13.1], "log10_prefactor": 16.9}], "N(CH3)2*": [{"step": "N(CH3)2* → CH3NCH2* + H*", "values": "as above"}], "C2H5*": [{"step": "C2H5* → C2H4* + H*", "values": "as above"}, {"step": "C2H5* → CH3CH* + H*", "rev-vdW-DF2": [-0.35, 0.59, 8.4, 9.3, 9.9], "r²SCAN+rVV10": [-0.38, 0.63, 7.9, 8.9, 9.6], "optB88-vdW": [-0.32, 0.63, 8.0, 8.9, 9.6], "RPBE": [-0.28, 0.63, 8.0, 9.0, 9.6], "bonds_at_the_saddle": "C–H 1.62 Å", "log10_prefactor": 14.5}, {"step": "C2H5* → CH2* + CH3*", "rev-vdW-DF2": [-0.38, 1.25, 1.6, 3.8, 5.4], "r²SCAN+rVV10": [-0.49, 1.35, 0.5, 2.9, 4.6], "optB88-vdW": [-0.35, 1.22, 1.9, 4.1, 5.6], "RPBE": [-0.28, 1.26, 1.4, 3.7, 5.3], "bonds_at_the_saddle": "C–C 2.16 Å", "log10_prefactor": 14.8}]}, "the_precursor_alone": {"about": "One dose and purge of the precursor on the clean face at 400 °C, in rev-vdW-DF2's simulation.", "gases_given_off_less_taken_up_per_nm2": {"H2(g)": 12, "Mo(N(CH3)2)4(g)": -1.0, "N2(g)": 0.11}, "left_on_each_nm2": {"N*": 3.9, "C2*": 3.8, "C*": 0.65}, "one_of_its_routes": "Mo(N(CH3)2)4(g) → Mo(s) + 12 H2(g) + 4 C2* + 4 N*", "steps": [{"step": "Mo(N(CH3)2)4(g) → Mo(N(CH3)2)4*", "values": "as above"}, {"step": "Mo(N(CH3)2)4* → Mo(N(CH3)2)3* + N(CH3)2*", "values": "as above"}, {"step": "Mo(N(CH3)2)3* → Mo(N(CH3)2)2* + N(CH3)2*", "values": "as above"}, {"step": "Mo(N(CH3)2)2* → Mo(CH3NCH2)(N(CH3)2)* + H*", "values": "as above"}, {"step": "Mo(CH3NCH2)(N(CH3)2)* → Mo(N(CH3)2)* + CH3NCH2*", "values": "as above"}, {"step": "Mo(N(CH3)2)* → Mo* + N(CH3)2*", "rev-vdW-DF2": [-0.13, 0.48, 7.9, 8.7, 9.4], "r²SCAN+rVV10": [-0.15, 0.46, 8.1, 9.0, 9.5], "optB88-vdW": [-0.12, 0.48, 7.9, 8.7, 9.3], "RPBE": [-0.07, 0.55, 7.1, 8.1, 8.8], "bonds_at_the_saddle": "Mo–N 2.54 Å", "log10_prefactor": 13.0}, {"step": "N(CH3)2* → CH3NCH2* + H*", "times": "3", "values": "as above"}, {"step": "CH3NCH2* → CH3NCH* + H*", "times": "4", "values": "as above"}, {"step": "CH3NCH* → CH3N* + CH*", "times": "4", "values": "as above"}, {"step": "CH3N* → CH2N* + H*", "times": "4", "values": "as above"}, {"step": "CH2N* → HCN* + H*", "times": "4", "values": "as above"}, {"step": "HCN* → CN* + H*", "times": "4", "rev-vdW-DF2": [-0.12, 1.12, 2.9, 4.8, 6.1], "r²SCAN+rVV10": [-0.18, 1.14, 2.7, 4.6, 5.9], "optB88-vdW": [-0.11, 1.14, 2.7, 4.6, 5.9], "RPBE": [-0.08, 1.16, 2.5, 4.4, 5.8], "bonds_at_the_saddle": "C–H 1.65 Å", "log10_prefactor": 14.6}, {"step": "CN* → C* + N*", "times": "4", "rev-vdW-DF2": [-0.51, 1.45, -1.8, 0.8, 2.7], "r²SCAN+rVV10": [-0.58, 1.51, -2.5, 0.3, 2.2], "optB88-vdW": [-0.52, 1.43, -1.6, 1.0, 2.8], "RPBE": [-0.43, 1.41, -1.4, 1.2, 3.0], "bonds_at_the_saddle": "C–N 1.88 Å", "log10_prefactor": 13.6}, {"step": "CH* → C* + H*", "times": "4", "values": "as above"}, {"step": "2 C* → C2*", "times": "4", "values": "as above"}, {"step": "2 H* → H2*, with no saddle by assumption", "times": "12", "values": "as above"}, {"step": "H2* → H2(g)", "times": "12", "values": "as above"}, {"step": "Mo* → Mo(s)", "values": "as above"}]}, "by_thermodynamics": {"about": "Each reactant's most favourable overall reaction by itself or with the film, whatever its rate, among the calculated solids and this network's gases, by rev-vdW-DF2's free energy at 300 °C.", "Mo(N(CH3)2)4": {"reaction": "23 Mo(s) + Mo(N(CH3)2)4(g) → 8 Mo2C(s) + 4 Mo2N(s) + 12 H2(g)", "electronic energy, and free energy at 200, 300 and 400 °C with each gas at 1 bar, in eV": {"rev-vdW-DF2": [-6.61, -15.47, -16.73, -18.03], "r²SCAN+rVV10": [-4.98, -13.84, -15.09, -16.4], "optB88-vdW": [-6.14, -14.99, -16.25, -17.55], "RPBE": [-2.38, -11.24, -12.49, -13.79]}, "agreement": "The functionals agree on the sign at 300 °C, where they differ by up to 4.24 eV, or 28% of its mean size."}, "Zn(C2H5)2": {"reaction": "8 Mo(s) + Zn(C2H5)2(g) → 4 Mo2C(s) + Zn(s) + 5 H2(g)", "electronic energy, and free energy at 200, 300 and 400 °C with each gas at 1 bar, in eV": {"rev-vdW-DF2": [-1.86, -4.88, -5.28, -5.71], "r²SCAN+rVV10": [-1.35, -4.37, -4.78, -5.2], "optB88-vdW": [-1.65, -4.67, -5.07, -5.5], "RPBE": [-0.22, -3.24, -3.64, -4.07]}, "agreement": "The functionals agree on the sign at 300 °C, where they differ by up to 1.64 eV, or 35% of its mean size."}}, "decomposition_in_the_gas": {"method": "Single points in Gaussian bases in our DFT code, on PBE0-D3(BJ) structures, for the single steps that a search with the learned potential OrbMol-v2 found likeliest. Saddles have transition-state theory's rates, and bonds that break without one a ceiling, from rejoining at every collision. The rates are for 10 Pa of the vapour in 100 Pa of N2, and are forward ones alone, so less is lost where the products rejoin. Surfaces, chains and routes of several steps aren't counted, and can be far faster. Against 5 measured rates of silanes' and aluminium alkyls' eliminations at high pressure, the rates were off by a mean factor of 18.1 in ωB97M-V, 19.8 in PBE0-D3(BJ) and 86.0 in r²SCAN-D4. As free-energy barriers, in ωB97M-V, 8 differences between them of over 0.2 eV (0.68 on average) were 29% off, and 100% had the right sign. So ωB97M-V missed our pass mark (tenfold, with differences under 50% off and 85% right in sign). No transition metal's rate was checked, nor the slowing at low pressure. These rates aren't in the simulation.", "Mo(N(CH3)2)4": {"fastest_at_400_°C": "Mo(N(CH3)2)4 → Mo(N(CH3)2)3(CH3N) + CH3", "log10 of a ceiling on the calculated channels' forward rate per second at 200, 300 and 400 °C": {"ωB97M-V": [-1.0, 2.5, 5.1], "PBE0-D3(BJ)": [0.7, 4.1, 6.2], "r²SCAN-D4": [4.8, 6.6, 6.8], "ωB97M(2)": [0.7, 4.1, 6.2]}}, "Zn(C2H5)2": {"fastest_at_400_°C": "Zn(C2H5)2 → Zn(C2H5) + C2H5", "doubts": ["The total lacks Zn(C2H5)2 → Zn(CH3CH) + C2H6, which has no rate but may be faster."], "log10 of a ceiling on the calculated channels' forward rate per second at 200, 300 and 400 °C": {"ωB97M-V": [-8.5, -4.7, -1.7], "PBE0-D3(BJ)": [-8.0, -4.0, -0.7], "r²SCAN-D4": [-6.4, -2.9, 0.0], "ωB97M(2)": [-8.7, -5.0, -2.1], "CCSD(T)": [-8.4, -4.7, -2.1]}}}}, "simulated_growth": {"about": "Simulated every 25 °C. Growth is the metal's atoms a nm² in the last cycle, and counts from 0.15. It's unlimited, as in chemical vapour deposition, if it's over 30 or if a dose of the precursor by itself still deposits over a quarter as much after 200 to 1,900 s of it, on the shared steps, which lack any traps or routes that this cycle's add. That deposit may then still be changing, by tenfold or more. What one reactant deposits otherwise is named at about that share, and etching is a net loss of the metal. Such rates assume an endless supply of gas. Self-limited growth needn't be saturated, since the cycle may clear the residues that stop a reactant by itself. A window is where growth is self-limited, the metal's share of the deposit is within 9 at.% of the film's, the precursor doesn't go on depositing with its residues, and no foreign solid is named. One is named only if it's favoured at the end of every dose (in unlimited growth, of the precursor's), among the elements and the incomplete set of compounds, nearly all binary, that were calculated. The face also has to hold over one atom a nm² of each of its foreign elements, even if only in whole ligands, so a solid may be favoured within a window too. Of several, the one that gains most for each of its atoms is named, though another may be more stable. All four functionals put every checked deposition from a halide, a carbonyl or RuO4 too far uphill, by about half of its enthalpy's mean size, so a lack of growth, or etching, may be false even where they agree.", "doubt": "The precursor's carbon has no sink in the model's main runs, so any that stays shuts the face, and limits the growth by assumption. A lack of deposition by the precursor alone, or a window's upper end, is therefore no sign that it's stable. In the other limit, if its carbon can also become graphite with no barrier, which may be too easy, the precursor alone first goes on depositing at 525 °C in rev-vdW-DF2. Only bare C atoms and chains become graphite, so any other fragments can jam the face, and delay that by over 100 K. Zn leaves as fast as its vapour pressure in the model allows at 50 to 100 °C in rev-vdW-DF2; 200 to 250 °C in r²SCAN+rVV10; 50 to 75 °C in optB88-vdW. That rate is an upper bound, and the pressure can be several powers of ten off, so any etching, onset or end of growth there is unsure.", "rev-vdW-DF2": {"outcomes": {"50 to 75 °C": "the cycles deposit an excess of the co-reactant's metal, with solid C favoured", "100 to 650 °C": "no growth of Mo, with solid C favoured"}, "°C": [100, 150, 200, 250, 300, 350, 400], "Mo in a cycle": [0, 0, 0, 0, 0, 0, 0], "Mo from the precursor alone, with no sink for its carbon": [0, 0, 0, 0, 0, 0, 0], "Mo from the precursor alone, if its residues can form solids, and its carbon graphite, with no barrier": [0.0064, 0, 0, 0, 0, 0, 0], "still_changing_in_the_last_cycle": "50 to 75 °C", "C left in broken ligands by its first dose": [9.6, 9.5, 8.9, 8.9, 8.8, 8.6, 8.3], "at_400_°C_where_the_cycles_give_no_growth": {"left_on_each_nm2": {"C2*": 6.7, "C*": 0.85}}}, "r²SCAN+rVV10": {"°C": [100, 150, 200, 250, 300, 350, 400], "Mo in a cycle": [0, 0, 0, 0, 0, 0, 0], "Zn in a cycle": [0, 0, 0], "Mo from the precursor alone, with no sink for its carbon": [0, 0, 0, 0, 0, 0, 0], "Mo from the precursor alone, if its residues can form solids, and its carbon graphite, with no barrier": [0, 0, 0, 0, 0, 0, 0], "still_changing_in_the_last_cycle": "50 and 100 to 250 °C", "C left in broken ligands by its first dose": [8.2, 11, 9.1, 8.9, 8.9, 8.8, 8.7], "at_400_°C_where_the_cycles_give_no_growth": {"left_on_each_nm2": {"Zn*": 14, "C2*": 7.0, "C*": 0.39}}}, "optB88-vdW": {"outcomes": {"50 to 75 °C": "the cycles deposit an excess of the co-reactant's metal, with solid C favoured", "100 to 650 °C": "no growth of Mo, with solid C favoured"}, "°C": [100, 150, 200, 250, 300, 350, 400], "Mo in a cycle": [0, 0, 0, 0, 0, 0, 0], "Mo from the precursor alone, with no sink for its carbon": [0, 0, 0, 0, 0, 0, 0], "Mo from the precursor alone, if its residues can form solids, and its carbon graphite, with no barrier": [0.027, 0, 0, 0, 0, 0, 0], "still_changing_in_the_last_cycle": "75 °C", "C left in broken ligands by its first dose": [10, 9.2, 8.9, 8.9, 8.8, 8.6, 8.1], "at_400_°C_where_the_cycles_give_no_growth": {"left_on_each_nm2": {"C2*": 6.6, "C*": 1.0, "Zn(C2H5)*": 0.2}}}, "RPBE": {"outcomes": {"50 °C": "no growth of Mo, with solid Mo2C favoured", "75 to 650 °C": "no growth of Mo, with solid C favoured"}, "°C": [100, 150, 200, 250, 300, 350, 400], "Mo in a cycle": [0, 0, 0, 0, 0, 0, 0], "Mo from the precursor alone, with no sink for its carbon": [0, 0, 0, 0, 0, 0, 0], "Mo from the precursor alone, if its residues can form solids, and its carbon graphite, with no barrier": [0, 0, 0, 0, 0, 0, 0], "C left in broken ligands by its first dose": [2.9, 2.5, 2.5, 2.6, 2.0, 1.5, 1.1], "at_400_°C_where_the_cycles_give_no_growth": {"left_on_each_nm2": {"C2*": 6.8, "C*": 0.58}}}, "rev-vdW-DF2, if every adsorbate crowds every other": {"50 °C": "no growth of Mo, with solid MoC favoured", "75 to 350 °C": "no growth of Mo, with solid C favoured", "375 to 475 °C": "no growth of Mo, with solid MoC favoured", "500 to 650 °C": "no growth of Mo, with solid C favoured"}}, "one_simulated_cycle": {"about": "Cycle 100 of rev-vdW-DF2's simulation at 400 °C, on each nm². Only the largest amounts are given.", "doses": [{"dose": "Mo(N(CH3)2)4", "gases_given_off_less_taken_up": {}, "left_after_its_purge": {"C2*": 6.7, "C*": 0.85}}, {"dose": "Zn(C2H5)2", "gases_given_off_less_taken_up": {"Zn(g)": 0.035, "C2H6(g)": 0.035, "C2H4(g)": 0.035, "Zn(C2H5)2(g)": -0.035}, "left_after_its_purge": {"C2*": 6.7, "C*": 0.85}}]}, "simulated_window_up_to_400_°C": {"rev-vdW-DF2": "none", "r²SCAN+rVV10": "none", "optB88-vdW": "none", "RPBE": "none", "agreement": "No functional has one.", "rev-vdW-DF2, if every adsorbate crowds every other": "none"}}